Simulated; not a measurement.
{"formula": "Sc3In", "space_group": "P6_3/mmc", "property": "sound speeds, the Debye temperature, and rough estimates of the thermal conductivity", "method": {"name": "Christoffel's equation for sound, starting from the crystal as relaxed in optB86b-vdW", "program": "VASP 6.6.1", "run_in": "optB86b-vdW", "by_quantity": ["Debye temperature, longitudinal speed of sound, transverse speed of sound: optB86b-vdW, from the elastic constants"], "in_general": "The elastic constants, from strained cells in the ground state's own method, give the speeds and the Debye temperature. Cahill's model gives the conductivity of a glass, and Slack's formula a rough one for the crystal, with no scattering calculated and the anharmonicity guessed from Poisson's ratio. In our test on 51 measured crystals, with r²SCAN's elastic constants, Slack's was typically off by a factor of 2.6, either way. The ground state's own program gives the stresses. Our own scripts fit the elastic constants to them, and apply the published formulas."}, "structure": {"cell": {"a": 6.351, "c": 5.17}, "sites": [["Sc", "6h", 0.8314, 0.6628, 0.25], ["In", "2c", "1/3", "2/3", 0.25]], "relaxed_in": "optB86b-vdW", "starting_structure": "a measured one from the Crystallography Open Database"}, "values": {"longitudinal_sound_speed_of_a_polycrystal_in_km/s": 5.14, "shear_sound_speed_of_a_polycrystal_in_km/s": 2.98, "Debye_mean_of_the_sound_speeds_in_km/s": 3.31, "highest_sound_speed_in_any_direction_in_km/s": 5.22, "lowest_sound_speed_in_any_direction_in_km/s": 2.85, "acoustic_impedance_of_a_polycrystal_in_MRayl": 23.6, "Debye_temperature_from_the_elastic_constants_in_K": 348, "least_lattice_thermal_conductivity_at_300_K_by_Cahill's_model_in_W/(m_K)": 0.71, "lattice_thermal_conductivity_at_300_K_by_Slack's_formula_in_W/(m_K)": null}, "notes_on_the_results": {"notes": ["Sound, from the elastic constants by VASP's optB86b-vdW: in a polycrystal 5.14 km/s lengthwise and 2.98 in shear, from a bulk modulus of 67.2 GPa, a shear modulus of 40.8 GPa and a density of 4.59 g/cm³. Its acoustic impedance is 23.6 MRayl.", "The three waves' speeds in km/s are 5.06, 3.10 and 2.85 along a; 5.21, 3.10 and 3.10 along c. Over all directions they range from 2.85 to 5.22.", "Debye temperature: 348 K, from a mean speed of 3.31 km/s, which is over the single crystal's directions and weights the slowest waves most.", "Cahill's model gives 0.71 W/(m K) at 300 K for the conductivity that its lattice would have as a glass, which is roughly the least that it could have.", "In optB86b-vdW it is a metal, whose electrons carry and scatter heat, so Slack's estimate is left out."]}, "run_times": {"this_calculation": ["The learned potential PET-OMat, finite-difference Hessian to precondition DFT's relaxation, 5 runs (8 atoms): 8 s each on 4 vCPUs (Intel Xeon), summing to 40 s.", "VASP, optB86b-vdW relaxation in a fixed cell for the elastic constants, 5 runs (8 atoms, 1,573 k-points, spin-polarised): from 8.4 min (2 steps) to 1.8 h (3 steps) on 16 vCPUs, summing to 3.8 h.", "Together these used 61 vCPU-hours."]}}